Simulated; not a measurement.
{"formula": "SrCu2O3", "space_group": "Cmmm", "property": "surface energy and band edges", "of": {"face": "(0 0 1)", "termination": "half a plane of Sr, with Cu2O3 at 1.75 Å beneath it as cut"}, "method": {"name": "r²SCAN on a slab, with HSE06 for the band edges that are marked so", "program": "dft", "known_error": "Magnets with a gap are untested, and on ten faces of other crystals ionisation energies were on average 0.8 eV too low in r²SCAN and 0.4 eV off in HSE06, and up to 1.7 and 1.1 too low."}, "notes": ["The slab was started in the crystal's magnetic order, and no other was tried at the face.", "The moments are sizes, for each element's outermost atoms, however deep those lie. Each is within a sphere whose radius is about 0.4 of its atom's shortest bond, so a change in that bond at the face changes the value by that alone.", "The cut leaves half of one plane on each side, and a face that ends in a whole plane can have very different values.", "The cut breaks 17.7 Sr–O (2.63 Å) bonds per nm², for the two new faces together.", "The slab's atoms weren't shaken in DFT, so any distortion that orders the orbitals at the face may have been missed. In our tests with a U on six faces whose ions have a choice of orbitals, shaking lowered two surface energies, by 12 and 23%.", "The slab is bare and stoichiometric. A learned potential (PET-OMat) chose its cut and starting positions, from which r²SCAN relaxed it, with its middle held. A reconstruction may have been missed.", "The remaining notes are on the crystal's structure and ground state.", "The measured crystal that matches it was made under high pressure, and may be only metastable at normal pressure.", "r²SCAN can choose the wrong magnetic order, or give one to a crystal that really has none."], "caution": "The crystal's structure or ground state is in some doubt; see the notes after the results.", "values": {"surface_energy_J_per_m2": 0.84, "ionisation_energy_eV": 2.02, "electron_affinity_eV": 0.92, "ionisation_energy_hse06_eV": 2.81, "electron_affinity_hse06_eV": -0.4, "gap_at_face_eV": 1.1, "tensile_surface_stress_averaged_over_directions_N_per_m": -0.2, "outer_atoms_move_out_from_slab_middle_A": {"Sr": -0.26}, "moment_within_spheres_of_topmost_atoms_μB": {"Cu": 0.51}, "their_moment_within_spheres_in_the_crystal_μB": {"Cu": 0.51}}, "structure": {"cell": {"a": 3.919, "b": 11.526, "c": 3.505}, "sites": [["Sr", "2a", 0, 0, 0], ["Cu", "4j", 0, 0.3347, 0.5], ["O", "2c", 0.5, 0, 0.5], ["O", "4j", 0, 0.1703, 0.5]], "relaxed_in": "r²SCAN", "starting_structure": "a calculated one from the Materials Project", "slab": {"atoms": 120, "thickness_A": 17.5, "surface_cell": {"a": 7.84, "b": 11.53, "gamma": 90.0}}}, "ground_state": {"method": "r²SCAN", "program": "dft", "energy_above_hull_meV_per_atom": 8, "magnetic_order": "antiferromagnetic"}, "notes_on_the_results": {"notes": ["The remaining notes are on the crystal's structure and ground state.", "The crystal's relaxation began in space group Pmmn with 12 atoms in the primitive cell, and ended within 0.03 Å of the higher symmetry of space group Cmmm.", "Without a U, the gap in r²SCAN of a compound with moments on an open d shell can be several times too narrow."]}, "run_times": {"this_property": ["The learned potential PET-OMat, first guess at the structure, which DFT may not use (24 atoms): 8 s on 4 vCPUs (Intel Xeon).", "The learned potential PET-OMat, screening and relaxations of candidate slabs, 4 runs: from 69 s (at most 96 atoms, 1 face) to 4.9 min (at most 181 atoms, 6 faces) on 16 vCPUs, summing to 11 min.", "r²SCAN relaxation in a fixed cell, 8 runs (spin-polarised, cell with vacuum): from 13 min (72 atoms, 6 k-points, 6 steps) to 3.0 h (120 atoms, 8 k-points, 5 steps) on 16 vCPUs, summing to 6.9 h.", "r²SCAN single point, 2 runs (12 k-points, spin-polarised, cell with vacuum): 11 min (120 atoms) and 1.9 h (168 atoms) on 32 vCPUs (AMD EPYC).", "r²SCAN single point, 13 runs (spin-polarised): from 13 s (24 atoms, 42 k-points) to 97 min (120 atoms, 12 k-points, cell with vacuum) on 16 vCPUs, summing to 3.4 h.", "r²SCAN single point with band energies (168 atoms, 12 k-points, bands at 14 k-points, spin-polarised, cell with vacuum): 1.9 h on 32 vCPUs (AMD EPYC).", "r²SCAN single point with band energies (24 atoms, 24 k-points, bands at 1 k-point, spin-polarised): 47 s on 4 vCPUs (Intel Xeon).", "r²SCAN single point with band energies, 3 runs (120 atoms, bands at 17 k-points, spin-polarised, cell with vacuum): from 21 min (6 k-points) to 2.2 h (12 k-points) on 16 vCPUs (AMD EPYC), summing to 3.6 h.", "HSE06 single point with band energies (24 atoms, 24 k-points, bands at 7 k-points, spin-polarised): 7.0 min on 16 vCPUs (AMD EPYC).", "HSE06 single point, out of memory (120 atoms, 4 k-points, spin-polarised, cell with vacuum): 83 s on 16 vCPUs (AMD EPYC).", "HSE06 single point (72 atoms, 4 k-points, spin-polarised, cell with vacuum): 80 min on 32 vCPUs (AMD EPYC).", "HSE06 single point, unfinished, 2 runs (72 atoms, 6 k-points, spin-polarised, cell with vacuum): 6.3 h each on 32 vCPUs (AMD EPYC).", "Together these used 799 vCPU-hours.", "These runs were for 4 cuts of its faces together."]}}